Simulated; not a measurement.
{"formula": "Sc6Ru5Ge", "space_group": "Immm", "property": "plasma frequency and Fermi velocity", "method": {"name": "r²SCAN", "program": "The DFT code and BoltzTraP2 26.3.1", "known_error": "In our tests on 28 metals, its plasma frequencies missed the measured ones by 13% in the median and were mostly too high, most of all in the magnets Fe and FeSn, at 1.7 and 2.6 times the measured."}, "notes": ["BoltzTraP2 interpolated the bands from 3306 irreducible k-points. The sums over the Fermi surface are at 300 K, without spin–orbit coupling. The plasma frequency is Drude's, unscreened. All electrons are taken to have one mean free path λ, which isn't calculated. Correlations that make electrons heavier are left out."], "structure": {"cell": {"a": 4.519, "b": 6.507, "c": 13.556}, "sites": [["Sc", "4g", 0, 0.2351, 0], ["Sc", "8l", 0, 0.2572, 0.3288], ["Ru", "2b", 0, 0.5, 0.5], ["Ru", "4i", 0, 0, 0.1675], ["Ru", "4j", 0.5, 0, 0.3377], ["Ge", "2c", 0.5, 0.5, 0]], "relaxed_in": "r²SCAN", "starting_structure": "a calculated one from the Alexandria database"}, "values": {"plasma_frequency_eV": 3.93, "rms_fermi_velocity_1e5_m_per_s": 5.65, "resistivity_times_mean_free_path_1e-16_ohm_m2": 18.9, "lowest_plasma_frequency_eV": 2.78, "highest_plasma_frequency_eV": 5.25, "resistivity_times_mean_free_path_along_best_axis_1e-16_ohm_m2": 11.4, "resistivity_times_mean_free_path_along_worst_axis_1e-16_ohm_m2": 34.0}, "ground_state": {"method": "r²SCAN", "program": "dft", "energy_above_hull_meV_per_atom": 0, "magnetic_order": "none"}, "notes_on_the_results": {"notes": ["The plasma frequency is 5.25 eV along b, 3.33 along a and 2.78 along c, with a root mean square of 3.93. On their own k-mesh, these sums have 0.31 states per eV and atom at the Fermi level.", "The resistivity times λ is 11.4 × 10⁻¹⁶ Ω m² along b, 24.0 along a and 34.0 along c, with a harmonic mean of 18.9."]}, "run_times": {"this_property": ["r²SCAN single point with band energies, 11 runs (12 atoms, 240 k-points): from 8 s (bands at 66 k-points) to 37 s (bands at 1,178 k-points) on 16 vCPUs, summing to 4.8 min.", "BoltzTraP2, band interpolation and Boltzmann transport, 4 runs (12 atoms, 6 bands): from 4 s (66 irreducible k-points) to 13 s (1,178 irreducible k-points) on 4 vCPUs (AMD EPYC), summing to 27 s.", "BoltzTraP2, band interpolation and Boltzmann transport (12 atoms, 6 bands, 3,306 irreducible k-points): 48 s on 32 vCPUs (AMD EPYC).", "Together these used 1.7 vCPU-hours."]}}